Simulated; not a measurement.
{"formula": "MnFe3V2(PO4)6", "space_group": "P1", "property": "band gap", "method": {"name": "HSE06, without phonons or spin–orbit coupling", "program": "dft", "known_error": "In our tests on 44 magnetic insulators of 3d metals, HSE06 missed the measured gap, mostly an edge of absorption, by 0.7 eV on average, and was usually too wide."}, "notes": ["The least direct gap is taken within one spin.", "HSE06's band edges were sought on its k-mesh, at points where the ground state's bands lie at or near their edges, and where its own levels pointed to a narrower gap. So a place that symmetry doesn't fix is usually taken from those bands, and is only rough.", "Excitations within a partly filled d shell can absorb light far below this gap.", "Coordinates of k are in the reciprocal axes of the conventional cell.", "The remaining notes are on the crystal's structure and ground state.", "r²SCAN+U can choose the wrong magnetic order, or give one to a crystal that really has none.", "With a U, an order of the d orbitals can distort a crystal far more than it really does."], "caution": "The crystal's structure or ground state is in some doubt; see the notes after the results.", "values": {"band_gap_eV": 3.07, "gap_type": "indirect, but nearly direct", "valence_top_at": "zone-boundary point k = (0, 0.5, 0)", "conduction_bottom_at": "zone-boundary point k = (0, 0.5, 0.5)", "least_direct_gap_eV": 3.09, "least_direct_gap_at": "near k = (0.02, 0.33, 0.31)", "sizes_of_the_largest_moments_within_atomic_spheres_μB": {"Fe": 4.0, "Mn": 3.27, "V": 1.59}}, "structure": {"cell": {"a": 8.224, "b": 8.346, "c": 8.454, "alpha": 61.13, "beta": 62.06, "gamma": 62.22}, "sites": [["Mn", "1a", 0, 0, 0], ["Fe", "1a", 0.2168, 0.206, 0.2048], ["Fe", "1a", 0.5085, 0.4968, 0.5016], ["Fe", "1a", 0.7171, 0.7073, 0.7038], ["V", "1a", 0.3616, 0.3531, 0.3539], ["V", "1a", 0.8625, 0.8513, 0.851], ["P", "1a", 0.1122, 0.3993, 0.8061], ["P", "1a", 0.3145, 0.898, 0.5992], ["P", "1a", 0.4053, 0.8077, 0.1022], ["P", "1a", 0.6126, 0.305, 0.9039], ["P", "1a", 0.81, 0.1028, 0.4036], ["P", "1a", 0.9121, 0.6046, 0.3052], ["O", "1a", 0.0401, 0.2402, 0.8499], ["O", "1a", 0.1082, 0.9076, 0.7459], ["O", "1a", 0.1171, 0.4514, 0.2883], ["O", "1a", 0.1863, 0.3574, 0.9596], ["O", "1a", 0.2492, 0.8532, 0.026], ["O", "1a", 0.2647, 0.4168, 0.605], ["O", "1a", 0.3027, 0.1032, 0.4466], ["O", "1a", 0.3628, 0.9603, 0.1757], ["O", "1a", 0.3674, 0.7456, 0.5206], ["O", "1a", 0.4175, 0.6034, 0.2571], ["O", "1a", 0.4579, 0.2876, 0.1033], ["O", "1a", 0.4646, 0.8539, 0.6819], ["O", "1a", 0.5437, 0.347, 0.7466], ["O", "1a", 0.6044, 0.2584, 0.4222], ["O", "1a", 0.6109, 0.7936, 0.9504], ["O", "1a", 0.6867, 0.4603, 0.8627], ["O", "1a", 0.7572, 0.5318, 0.3398], ["O", "1a", 0.7706, 0.1021, 0.9176], ["O", "1a", 0.7981, 0.9468, 0.6065], ["O", "1a", 0.8441, 0.0313, 0.2561], ["O", "1a", 0.8676, 0.6706, 0.4628], ["O", "1a", 0.9268, 0.7648, 0.1035], ["O", "1a", 0.956, 0.6013, 0.7918], ["O", "1a", 0.967, 0.1789, 0.3593]], "relaxed_in": "r²SCAN+U (U = 1.7 eV on Mn, 2.5 eV on Fe and 1 eV on V)", "starting_structure": "a calculated one from the Materials Project"}, "ground_state": {"method": "r²SCAN+U", "program": "dft", "energy_above_hull_meV_per_atom": 54, "band_gap_eV": 1.49, "magnetic_order": "ferrimagnetic"}, "notes_on_the_results": {"notes": ["Both edges belong to the minority spin.", "The remaining notes are on the crystal's structure and ground state.", "The crystal's relaxation began in space group R3 with 36 atoms in the primitive cell, and didn't keep that symmetry."]}, "run_times": {"this_property": ["HSE06 single point with band energies (36 atoms, 3×3×3 k-mesh, bands at 9 k-points, spin-polarised): 2.1 min on 32 vCPUs (AMD EPYC)."]}}